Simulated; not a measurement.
{"formula": "Ni2PtZn", "space_group": "I-4m2", "property": "optical response and colour of a metal", "method": {"name": "r²SCAN", "program": "dft", "known_error": "In our tests on 21 metals, its reflectance near 633 nm missed the measured one by 4 percentage points in the median, but by 19 to 28 in copper, TiN and AuAl₂, and in an earlier test by 38 in VN."}, "notes": ["The spectrum is that of independent particles, without local fields or spin–orbit coupling. The free electrons' damping isn't calculated, but taken as 0.1 eV. The transitions between bands are smeared by 0.1 eV, and their lifetimes, which would smooth peaks and dips, are left out.", "A reflectance is a flat surface's at normal incidence, and the colour is that of its mirror reflection in daylight. They and ε are means over polarisations. The film is free-standing and has that mean ε, and the sunlight is AM1.5G. The sphere is far smaller than the wavelength, and a value for a range is a mean over photon energy.", "These are the figures of the magnetic order that is given, and can change much with that order. The plasma energy and colour can be far off if the moments are false.", "The lowest plasmon is taken as the first energy at which ε₁ rises through zero with an ε₂ under 2, or under 5 if that zero is sharp.", "The remaining notes are on the crystal's structure and ground state.", "r²SCAN can give a metal moments that are too large, or that the real one lacks, and can choose the wrong order."], "values": {"unscreened_plasma_energy_of_free_electrons_eV": 5.51, "least_unscreened_plasma_energy_over_polarisations_eV": 5.26, "polarisation_of_plasmon_and_onset": "along c", "lowest_plasmon_eV": null, "interband_onset_eV": null, "reflectance_percent": {"450 nm": 62, "550 nm": 66, "633 nm": 67, "650 nm": 67}, "permittivity_at_633_nm": {"ε1": -11, "ε2": 28}, "interband_ε2": {"0.5 eV": 52, "0.75 eV": 42, "1 eV": 36, "1.25 eV": 32, "1.5 eV": 35, "2 eV": 26, "3 eV": 10, "5 eV": 5.6}, "plasmonic_quality_−ε1/ε2_at_633_nm": 0.41, "colour_CIELAB": {"L*": 85, "a*": -2, "b*": 4, "C*": 4}, "sunlight_absorbed_by_an_opaque_piece_percent": 34, "daylight_through_a_10_nm_film_percent": 19, "width_of_hyperbolic_range_eV": 0.0, "absorption_of_a_small_sphere_in_water_um2_per_um3": {"400 to 700 nm": 16, "700 to 1350 nm": 4.1}, "mean_interband_ε2_from_800_to_2500_nm": 39}, "structure": {"cell": {"a": 3.732, "c": 7.142}, "sites": [["Ni", "2a", 0, 0, 0], ["Ni", "2c", 0, 0.5, 0.25], ["Pt", "2b", 0, 0, 0.5], ["Zn", "2d", 0, 0.5, 0.75]], "relaxed_in": "r²SCAN", "starting_structure": "a calculated one from the Alexandria database"}, "ground_state": {"method": "r²SCAN", "program": "dft", "energy_above_hull_meV_per_atom": 55, "magnetic_order": "ferromagnetic"}, "notes_on_the_results": {"notes": ["The free electrons' plasma energy is 5.51 eV (5.3 across c and 6.0 along c). The plasmon is given for light polarised along c, where the crystal conducts best. That polarisation's ε₁ first rises through zero at 1.20 eV, but with an ε₂ of 30 that is too damped to count as a plasmon. That polarisation has no plasmon up to 24 eV.", "For light polarised along c, the ε₂ of the transitions between bands is already over 1 at 0.3 eV, the lowest energy that is looked at, so no onset is given.", "At 633 nm, depending on the polarisation, it reflects 68% across c and 65% along c, a contrast of 3 points.", "The absorption of a small sphere of it in water has no strong, clear peak between 0.5 and 5 eV, but rises to 86 μm² per μm³ by 5 eV. The sphere's plasmon needs ε₁ near −3.5 and a small ε₂.", "From 5.79 eV to 6.37 eV, ε₁ is negative for one polarisation and positive for another, and that is the widest of several such stretches. But to count as hyperbolic it has to be larger in size than ε₂ in both, and no such range is 0.05 eV wide. Within that stretch it comes nearest at 5.95 eV, where ε is −0.31 + 4.9i across c and 0.31 + 4.9i along c."]}, "run_times": {"this_property": ["r²SCAN single point with independent-particle optics (4 atoms, 4,500 k-points, 2,250-point k-mesh for the optics, 67 bands, k·p interpolation between the k-points, spin-polarised): 2.0 min on 4 vCPUs (Intel Xeon)."]}}